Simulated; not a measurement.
{"formula": "Zr3FeAl3Sn2", "space_group": "P-62m", "property": "electric field gradients and quadrupole couplings", "method": {"name": "r²SCAN", "program": "dft", "known_error": "In our tests on 74 crystals, none a known magnet or with a U, 83 quadrupole couplings lay typically 10% from the measured ones, but small ones can be far off, and in four salts with nearly degenerate d orbitals Fe's Mössbauer splittings were mostly 1.6 to 3 times too large."}, "notes": ["The gradients are for atoms at rest. Vzz is the tensor's principal value of largest size. A coupling is the size of eQVzz/h, for the isotope's tabulated quadrupole moment Q (Stone, IAEA, INDC(NDS)-0833, 2021).", "Spin–orbit coupling is left out, which can move the gradients at and beside Sn. In our tests it moved some heavy elements' by next to nothing, and Bi's in Bi₂Se₃ by over half.", "The gradients are those of the magnetic state, whose order, uneven filling of the orbitals or slight distortion can give a site a gradient or an asymmetry that the structure's symmetry forbids. Where it makes a site's atoms differ, the largest is given. An NQR line leaves out the hyperfine field of that order, which would split it.", "The remaining notes are on the crystal's structure and ground state.", "r²SCAN puts the magnetic metals Cr, Fe and Co too low in energy beside many of their compounds, so one that has been made can seem unstable, most of all where that element is among its competing phases.", "r²SCAN can give a metal moments that are too large, or that the real one lacks, and can choose the wrong order."], "caution": "Some of these results are doubtful; see the notes after them.", "structure": {"cell": {"a": 7.003, "c": 4.036}, "sites": [["Zr", "3f", 0.37, 0, 0], ["Fe", "1a", 0, 0, 0], ["Al", "3g", 0.7762, 0, 0.5], ["Sn", "2d", "1/3", "2/3", 0.5]], "relaxed_in": "r²SCAN", "starting_structure": "a calculated one from the Alexandria database"}, "values": {"sites": {"Zr": {"Vzz_1e21_V_per_m2": -3.43, "asymmetry": 0.12, "isotope": "91Zr", "quadrupole_coupling_size_MHz": 14.6, "highest_NQR_line_MHz": 4.36}, "Fe": {"Vzz_1e21_V_per_m2": 2.22, "asymmetry": 0.0}, "Al": {"Vzz_1e21_V_per_m2": -2.64, "asymmetry": 0.43, "Vzz_axis": "along c", "isotope": "27Al", "quadrupole_coupling_size_MHz": 9.36, "highest_NQR_line_MHz": 2.72}, "Sn": {"Vzz_1e21_V_per_m2": -7.68, "asymmetry": 0.0}}}, "ground_state": {"method": "r²SCAN", "program": "dft", "energy_above_hull_meV_per_atom": 94, "magnetic_order": "antiferromagnetic"}, "notes_on_the_results": {"notes": ["By Löwdin's projections, Al's p orbital along the axis of Vzz holds 0.93 electrons, and the two across it 0.71 each on average. These counts move charge from anions to cations, so they compare only between sites with like neighbours, and to about 0.03 electron. In our tests such counts followed large changes of a gradient, but not always those of about 10%.", "At Zr, Fe and Sn, a coarser mesh of k-points may change the gradient by up to a quarter, or by 0.04 × 10²¹ V/m² where it is small."]}, "run_times": {"this_property": ["r²SCAN single point with electric field gradients, 2 runs (18 atoms, spin-polarised): 54 s (294 k-points) and 2.2 min (648 k-points) on 16 vCPUs (Intel Xeon).", "r²SCAN single point (18 atoms, 288 k-points, spin-polarised): 87 s on 16 vCPUs (Intel Xeon).", "Together these used 73 vCPU-minutes."]}}